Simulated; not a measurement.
{"formula": "C12H16N4O6S", "space_group": "P2_1", "property": "Bader charges", "method": {"name": "r²SCAN+rVV10, with Bader's analysis of the density", "program": "our DFT code", "known_error": "In our tests on over 100 crystals, our DFT code's and VASP's mean charges of an element differed by 0.01 e in the median, and by about 0.3 e at most, in perchlorates, where our DFT code's match a calculation with all the electrons."}, "notes": ["Sites are numbered by element in the order of the structure's list, and are given only where an element's atoms differ by 0.05 e or more.", "A Bader charge is not an oxidation state: in a salt it's usually smaller, and in an alloy it also counts how the atoms share the space.", "Our own script averages the atoms' charges, and gives any maximum of the density on a bond between two like atoms of a non-metal or metalloid to those atoms.", "The remaining notes are on the crystal's structure and ground state.", "In a crystal of molecules, the gap in r²SCAN+rVV10 was typically 35 to 45% narrower than by G₀W₀ in our tests."], "values": {"mean_charges_e": {"C": 0.68, "H": 0.25, "O": -1.2, "N": -1.29, "S": 0.21}, "charges_of_unlike_sites_e": {"C1": 0.58, "C2": 0.33, "C3": 0.52, "C4": 1.0, "C5": -0.09, "C6": 1.0, "C7": 0.52, "C8": 1.38, "C9": 0.88, "C10": 0.45, "C11": 0.48, "C12": 1.06, "H1": 0.09, "H2": 0.64, "H3": 0.64, "H4": 0.06, "H5": 0.61, "H6": 0.05, "H7": 0.1, "H8": 0.07, "H9": 0.04, "H10": 0.11, "H11": 0.09, "H12": 0.05, "H13": 0.63, "H14": 0.06, "H15": 0.17, "H16": 0.63, "O1": -1.2, "O2": -1.18, "O3": -1.21, "O4": -1.24, "O5": -1.09, "O6": -1.26, "N1": -1.31, "N2": -1.27, "N3": -1.34, "N4": -1.24}, "mean_basin_volumes_Å3": {"C": 7.0, "H": 4.6, "O": 16.2, "N": 13.8, "S": 24.5}}, "structure": {"cell": {"a": 4.865, "b": 21.516, "c": 6.654, "beta": 103.14}, "sites": [["C", "2a", 0.0121, 0, 0.3436], ["C", "2a", 0.0118, 0.2262, 0.1189], ["C", "2a", 0.0171, 0.5673, 0.7355], ["C", "2a", 0.0638, 0.3352, 0.0642], ["C", "2a", 0.0649, 0.7544, 0.6916], ["C", "2a", 0.2669, 0.3738, 0.8265], ["C", "2a", 0.2548, 0.5625, 0.122], ["C", "2a", 0.2911, 0.2619, 0.8708], ["C", "2a", 0.298, 0.4818, 0.6818], ["C", "2a", 0.2913, 0.5659, 0.9028], ["C", "2a", 0.3617, 0.3164, 0.7729], ["C", "2a", 0.495, 0.3825, 0.5788], ["H", "2a", 0.1111, 0.2512, 0.4422], ["H", "2a", 0.1495, 0.1263, 0.476], ["H", "2a", 0.0776, 0.0054, 0.6465], ["H", "2a", 0.1029, 0.9724, 0.2369], ["H", "2a", 0.142, 0.4733, 0.0996], ["H", "2a", 0.1632, 0.0802, 0.2009], ["H", "2a", 0.1672, 0.1895, 0.1629], ["H", "2a", 0.1731, 0.7083, 0.9914], ["H", "2a", 0.1512, 0.6048, 0.1586], ["H", "2a", 0.2528, 0.7337, 0.6569], ["H", "2a", 0.3785, 0.4977, 0.5492], ["H", "2a", 0.4197, 0.6069, 0.8873], ["H", "2a", 0.3537, 0.6408, 0.5122], ["H", "2a", 0.4627, 0.5589, 0.2276], ["H", "2a", 0.4132, 0.9064, 0.5328], ["H", "2a", 0.4814, 0.1817, 0.6214], ["O", "2a", 0.0411, 0.6087, 0.5745], ["O", "2a", 0.0783, 0.5121, 0.1503], ["O", "2a", 0.1797, 0.9919, 0.5421], ["O", "2a", 0.3457, 0.207, 0.8395], ["O", "2a", 0.4417, 0.5103, 0.8672], ["O", "2a", 0.4669, 0.161, 0.4885], ["N", "2a", 0.1275, 0.386, 0.9756], ["N", "2a", 0.1356, 0.2762, 0.0184], ["N", "2a", 0.3522, 0.4159, 0.6987], ["N", "2a", 0.507, 0.3228, 0.619], ["S", "2a", 0.1343, 0.8364, 0.7494]], "relaxed_in": "r²SCAN+rVV10", "starting_structure": "a measured one from the Crystallography Open Database"}, "ground_state": {"method": "r²SCAN+rVV10", "program": "our DFT code", "energy_above_hull_meV_per_atom": 217, "magnetic_order": "none"}, "notes_on_the_results": {"notes": ["The remaining notes are on the crystal's structure and ground state.", "Its volume ends 7% smaller than in the measured structure from which it began. The calculation leaves out thermal and zero-point expansion."]}, "run_times": {"this_property": ["Our DFT code, r²SCAN+rVV10 single point with Bader charges (78 atoms, 56 k-points): 1.7 min on 16 vCPUs (Intel Xeon)."]}}